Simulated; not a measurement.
{"formula": "Pt2AlCrO8", "space_group": "Immm", "property": "relaxed structure and formation energy", "method": {"name": "r²SCAN", "program": "our DFT code", "known_error": "On oxides and halides in our tests, it missed measured formation enthalpies by 0.07 eV per atom and volumes by 1% on average. Its competing phases and elements may have used any of our builds. Put on one zero, their energies agreed within 0.13 meV per atom in nine of ten, but about one magnetic run in fifty ended in another state."}, "notes": ["A learned potential took the relaxation's first steps, and DFT finished it. No distortion of lower symmetry was looked for, except any that an order of spins or orbitals brings, so the crystal may be unstable against one.", "The values with spin–orbit coupling rest on a further run, with no atom moved and the spins started along c. All the others leave it out. In our tests on six compounds, our DFT code and VASP differed by 0.01 eV per atom on average in the coupling's effect on the formation energy.", "The hull is built from a list of measured and predicted phases of these elements, in the same method. Most of those were relaxed by a learned potential and then loosely by DFT, which in a few left the potential's cell as it was.", "In our tests the cohesive energies of 22 transition metals missed by 0.4 eV per atom on average, and a compound carries its elements' errors in proportion.", "The states at the Fermi level are averaged over about 0.1 eV.", "A label such as O1 counts that element's sites, in the structure's order.", "Our list of phases has no other structure of this formula, so none was compared.", "Without a U, r²SCAN can turn an insulating oxide or halide with moments into a metal.", "r²SCAN can give a metal moments that are too large, or that the real one lacks, and can choose the wrong order."], "caution": "Some of these results are doubtful; see the notes after them.", "values": {"formation_energy_eV_per_atom": -1.542, "energy_above_hull_meV_per_atom": 18, "cohesive_energy_eV_per_atom": 4.97, "band_gap_eV": 0.0, "states_at_fermi_level_per_eV_per_atom": 0.31, "unenhanced_sommerfeld_coefficient_mJ_per_K2_per_mol_of_atoms": 0.72, "density_g_per_cm3": 8.27, "volume_Å3_per_atom": 9.99, "magnetic_order": "ferromagnetic", "kind_of_order_is_decided_in_this_method": false, "net_moment_μB_per_formula_unit": 1.21, "formation_energy_with_spin_orbit_eV_per_atom": -1.56, "band_gap_with_spin_orbit_eV": 0.0, "states_at_fermi_level_with_spin_orbit_per_eV_per_atom": 0.31, "dimensions_of_bonding": 3, "is_polar": false, "nearest_neighbours_Å": {"Al–O": 1.89, "Cr–O": 1.89, "Pt–O": 1.97}, "neighbours": {"Pt": "6 O (4 at 1.97 and 2 at 1.98 Å) [PtO₆ octahedron, angles 80 to 100°]", "Al": "6 O (2 at 1.89 and 4 at 1.91 Å) [AlO₆ octahedron, angles 76 to 104°]", "Cr": "6 O (2 at 1.89 and 4 at 1.91 Å) [CrO₆ octahedron, angles 76 to 104°]", "O1": "1 Al at 1.89 Å and 2 Pt at 1.97 Å", "O2": "1 Cr at 1.89 Å and 2 Pt at 1.98 Å", "O3": "1 Al at 1.91 Å, 1 Cr at 1.91 Å and 1 Pt at 1.97 Å"}, "shortest_distances_of_other_pairs_Å": {"Pt–Pt": 3.0, "Al–Cr": 3.02, "Pt–Cr": 3.48, "Pt–Al": 3.49}, "lowest_mixture_of_other_formulas": [{"formula": "PtO2", "space_group": "Pnnm", "share_of_atoms": 0.5, "formation_energy_eV_per_atom": -0.625, "structure_is_from": "the Materials Project"}, {"formula": "Cr5O12", "space_group": "Pbcn", "share_of_atoms": 0.283, "formation_energy_eV_per_atom": -1.969, "structure_is_from": "the Materials Project"}, {"formula": "Al2O3", "space_group": "R-3c", "share_of_atoms": 0.208, "formation_energy_eV_per_atom": -3.308, "structure_is_from": "the Materials Project"}, {"formula": "O2", "space_group": "C2/m", "share_of_atoms": 0.008, "formation_energy_eV_per_atom": -0.028, "structure_is_from": "the Materials Project"}], "energy_above_that_mixture_meV_per_atom": 18}, "structure": {"cell": {"a": 6.036, "b": 6.28, "c": 6.328}, "sites": [["Pt", "4e", 0.2486, 0, 0], ["Al", "2c", 0.5, 0.5, 0], ["Cr", "2d", 0.5, 0, 0.5], ["O", "4i", 0, 0, 0.2017], ["O", "4j", 0.5, 0, 0.2013], ["O", "8n", 0.2505, 0.3131, 0]], "relaxed_in": "r²SCAN", "before_relaxation": {"source": "a calculated one, made by putting other elements into a structure from the Materials Project or the Crystallography Open Database and relaxing it with the learned potential PET-OMat", "space_group": "Immm", "cell": {"a": 6.125, "b": 6.338, "c": 6.495}, "sites": [["Pt", "4e", 0.25, 0, 0], ["Al", "2c", 0.5, 0.5, 0], ["Cr", "2d", 0.5, 0, 0.5], ["O", "4i", 0, 0, 0.1971], ["O", "4j", 0.5, 0, 0.1948], ["O", "8n", 0.2575, 0.3114, 0]]}}, "notes_on_the_results": {"notes": ["Another state ties with parallel spins, which are shown by convention.", "Through its 6 O, Pt shares edges with 2 Pt, and corners with 4 Al and 4 Cr. Through its 6 O, Al shares edges with 2 Cr, and corners with 8 Pt. Through its 6 O, Cr shares edges with 2 Al, and corners with 8 Pt.", "The formation energy is relative to fcc Pt, fcc Al, antiferromagnetic bcc Cr and O₂ molecules.", "The magnetic order is undecided, since the lowest states are too close to rank with confidence."]}, "run_times": {"relaxation_and_ground_state": ["Our DFT code, r²SCAN single point, 9 runs (12 atoms): from 6 s (6×6×6 k-mesh, light settings) to 16 s (6×6×6 k-mesh, spin-polarised, light settings) on 4 vCPUs (AMD EPYC), summing to 89 s.", "Our DFT code, r²SCAN single point, 14 runs (spin-polarised): from 6 s (24 atoms, 108 k-points, light settings) to 25 s (24 atoms, 384 k-points) on 16 vCPUs (AMD EPYC), summing to 2.9 min.", "Our DFT code, r²SCAN relaxation, 2 runs (spin-polarised): 12 s (12 atoms, 288 k-points, 6 steps) and 40 s (24 atoms, 384 k-points, 5 steps) on 16 vCPUs (AMD EPYC).", "Our DFT code, r²SCAN single point with band energies, 2 runs (12 atoms, 768 k-points, spin-polarised): 12 s (bands at 8 k-points) and 21 s (bands at 280 k-points) on 16 vCPUs (AMD EPYC).", "Our DFT code, r²SCAN single point with density of states (12 atoms, 192 k-points, 1,536-point k-mesh for the density of states, spin-polarised): 14 s on 16 vCPUs (AMD EPYC).", "Our DFT code, r²SCAN+SOC single point with density of states (12 atoms, 192 k-points, 1,536-point k-mesh for the density of states): 69 s on 16 vCPUs (AMD EPYC).", "Together these used 97 vCPU-minutes."]}}